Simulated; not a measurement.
{"formula": "YBi15O24", "space_group": "Pm", "property": "orbital make-up of the electronic states", "method": {"name": "r²SCAN, with Löwdin's projections of the states", "program": "our DFT code", "known_error": "In our tests on 61 crystals, our DFT code and VASP agreed within 0.05 eV on a centre and 1 point on a share nine times in ten, but another choice of orbitals often changes a share by 10 to 60% of itself, and typically moves a centre by 0.1 eV, or by 0.3 for an early metal's d and 0.7 for a metal's p."}, "notes": ["Our DFT code projects the states on free atoms' orbitals, made orthogonal by Löwdin's method, and our own script averages over energy, so counts and shares are approximate.", "A shell's centre is the mean energy of the middle 80% of its filled states, over all its element's atoms, and its marks are the means around their 10% and 90% points. Its count includes its share of the bonds, so a formally empty shell has one too.", "What a shell has below the lowest energy that is counted, as in the 2s bands of N, O and F, is left out, so its count can be short.", "Energies are from the valence-band top, and states are counted down to −12 eV, or −17 for Bi 6s. A shell may have gaps between its marks, so its centre is a mean and needn't be a level. Weight in a distant band can pull a mark far out, and the centre too.", "The shares of the highest filled and the lowest empty state are means over any states that are degenerate with them. Those within 0.3 eV can differ, since a flatter band nearby can outweigh that state.", "The rest of the states lies in shells that aren't named, such as most elements' outer s, or in no orbital, as between the atoms. Most metals' empty p shells aren't projected on, so their neighbours' counts and shares take in part of that weight.", "The d shell of Y is wide enough to take in part of the neighbours' states, so its weight in the filled states can be too high.", "These states are calculated without spin–orbit coupling, which would split Bi 6p.", "The remaining notes are on the crystal's structure and ground state.", "The gap in r²SCAN is typically 20 to 30% too narrow, by our tests.", "With spin–orbit coupling a gap in r²SCAN is usually too narrow, so it needn't be nearer the real one than the gap without."], "caution": "The crystal's structure or ground state is in some doubt; see the notes after the results.", "structure": {"cell": {"a": 7.856, "b": 7.679, "c": 11.31, "beta": 91.13}, "sites": [["Y", "1a", -0.0014, 0, -0.0043], ["Bi", "1a", 0.0303, 0, 0.5055], ["Bi", "1a", 0.5288, 0, 0.0175], ["Bi", "1a", 0.5477, 0, 0.5073], ["Bi", "1b", 0.0481, 0.5, 0.5064], ["Bi", "1b", 0.0587, 0.5, 0.0184], ["Bi", "1b", 0.5334, 0.5, 0.5184], ["Bi", "1b", 0.5373, 0.5, 0.0153], ["Bi", "2c", 0.2705, 0.2498, 0.26], ["Bi", "2c", 0.2916, 0.252, 0.7618], ["Bi", "2c", 0.7745, 0.2451, 0.2566], ["Bi", "2c", 0.7902, 0.2476, 0.7599], ["O", "1a", 0.7703, 0, 0.0922], ["O", "1a", 0.7851, 0, 0.3375], ["O", "1a", 0.7918, 0, 0.588], ["O", "1a", 0.7922, 0, 0.8369], ["O", "1b", 0.2723, 0.5, 0.1852], ["O", "1b", 0.2927, 0.5, 0.4349], ["O", "1b", 0.2898, 0.5, 0.6863], ["O", "1b", 0.2943, 0.5, 0.9343], ["O", "2c", 0, 0.2768, 0.8866], ["O", "2c", 0.0953, 0.2031, 0.6308], ["O", "2c", 0.1033, 0.2015, 0.117], ["O", "2c", 0.4882, 0.2039, 0.1438], ["O", "2c", 0.4937, 0.1999, 0.6388], ["O", "2c", 0.602, 0.2973, 0.3948], ["O", "2c", 0.5997, 0.2996, 0.8903], ["O", "2c", 0.9969, 0.3002, 0.3742]], "relaxed_in": "r²SCAN", "starting_structure": "a calculated one from the Materials Project"}, "values": {"filled_shells": {"Y 4d": {"electrons_per_atom": 1.2, "centre_eV": -2.62, "lower_mark_eV": -5.3, "upper_mark_eV": -1.0}, "Bi 6s": {"electrons_per_atom": 1.7, "centre_eV": -8.15, "lower_mark_eV": -10.2, "upper_mark_eV": -1.1}, "Bi 6p": {"electrons_per_atom": 1.5, "centre_eV": -3.33, "lower_mark_eV": -5.0, "upper_mark_eV": -1.1}, "O 2p": {"electrons_per_atom": 5.0, "centre_eV": -2.26, "lower_mark_eV": -5.4, "upper_mark_eV": -0.6}}, "shares_within_0.3_eV_of_the_valence_band_top_percent": {"O 2p": 77, "Bi 6s": 14, "Bi 6p": 7, "the rest": 2}, "shares_within_0.3_eV_of_the_conduction_band_bottom_percent": {"Bi 6p": 64, "O 2p": 13, "Bi 6s": 6, "Y 4d": 1, "the rest": 17}, "shares_of_the_highest_filled_state_percent": {"O 2p": 77, "Bi 6s": 16, "Bi 6p": 4, "the rest": 2}, "shares_of_the_lowest_empty_state_percent": {"Bi 6p": 67, "O 2p": 9, "Bi 6s": 6, "the rest": 17}}, "ground_state": {"method": "r²SCAN", "program": "our DFT code", "energy_above_hull_meV_per_atom": 34, "magnetic_order": "none"}, "notes_on_the_results": {"notes": ["The remaining notes are on the crystal's structure and ground state.", "The ground state's band edges weren't searched for again with spin–orbit coupling, so its gap with that may be too wide."]}, "run_times": {"this_property": ["Our DFT code, r²SCAN single point with density of states (40 atoms, 48 k-points, 280-point k-mesh for the density of states): 5.5 min on 16 vCPUs (AMD EPYC)."]}}